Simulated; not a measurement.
{"formula": "SrAuSn2", "space_group": "P2_1/m", "property": "plasma frequency and Fermi velocity", "method": {"name": "r²SCAN", "program": "The DFT code and BoltzTraP2 26.3.1", "known_error": "In our tests on 28 metals, its plasma frequencies missed the measured ones by 13% in the median and were mostly too high, most of all in the magnets Fe and FeSn, at 1.7 and 2.6 times the measured."}, "notes": ["BoltzTraP2 interpolated the bands from 1964 irreducible k-points. The sums over the Fermi surface are at 300 K, without spin–orbit coupling. The plasma frequency is Drude's, unscreened. All electrons are taken to have one mean free path λ, which isn't calculated. Correlations that make electrons heavier are left out.", "The remaining notes are on the crystal's structure and ground state.", "r²SCAN puts grey tin, the reference for Sn, about 0.1 eV per atom too far below white tin, the metal (against the real difference in Mehl et al., arXiv:2010.07168). So a metal's formation energy can be about 0.1 eV too high for each Sn atom, as our fit to measured intermetallics also finds, with a wide scatter. That changes its energy above the hull only where elemental Sn is a competing phase."], "values": {"plasma_frequency_eV": 4.05, "rms_fermi_velocity_1e5_m_per_s": 7.57, "resistivity_times_mean_free_path_1e-16_ohm_m2": 23.9, "lowest_plasma_frequency_eV": 2.27, "highest_plasma_frequency_eV": 4.94, "resistivity_times_mean_free_path_along_best_axis_1e-16_ohm_m2": 17.0, "resistivity_times_mean_free_path_along_worst_axis_1e-16_ohm_m2": 62.2}, "structure": {"cell": {"a": 4.707, "b": 4.609, "c": 10.36, "beta": 101.76}, "sites": [["Sr", "2e", 0.1271, 0.25, 0.2173], ["Au", "2e", 0.3494, 0.25, 0.6617], ["Sn", "2e", 0.3967, 0.25, 0.9243], ["Sn", "2e", 0.7632, 0.25, 0.4997]], "relaxed_in": "r²SCAN", "starting_structure": "a calculated one from the Alexandria database"}, "ground_state": {"method": "r²SCAN", "program": "dft", "energy_above_hull_meV_per_atom": 6, "magnetic_order": "none"}, "notes_on_the_results": {"notes": ["The plasma frequency is 4.94 eV along b, 4.44 at 3° from a and 2.27 at 3° from the normal to the ab plane, with a root mean square of 4.05. On their own k-mesh, these sums have 0.30 states per eV and atom at the Fermi level.", "The resistivity times λ is 17.0 × 10⁻¹⁶ Ω m² along b, 19.8 at 3° from a and 62.2 at 3° from the normal to the ab plane, with a harmonic mean of 23.9."]}, "run_times": {"this_property": ["r²SCAN single point with band energies, 8 runs (8 atoms, 210 k-points): from 10 s (bands at 104 k-points) to 26 s (bands at 982 k-points) on 16 vCPUs (AMD EPYC), summing to 2.5 min.", "BoltzTraP2, band interpolation and Boltzmann transport, 4 runs (8 atoms): from 5 s (4 bands, 104 irreducible k-points) to 26 s (5 bands, 1,964 irreducible k-points) on 4 vCPUs (AMD EPYC), summing to 45 s.", "Together these used 42 vCPU-minutes."]}}